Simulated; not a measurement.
{"formula": "Pa5NpN6", "space_group": "C2/m", "property": "relaxed structure and formation energy", "method": {"name": "r²SCAN", "program": "dft", "known_error": "On compounds of Pa to Cm in our tests, with or without rVV10, it missed over 50 measured formation enthalpies by 0.07 to 0.08 eV per atom and 147 volumes by 2.2% on average."}, "notes": ["A learned potential took the relaxation's first steps, and DFT finished it. No distortion of lower symmetry was looked for, except any that an order of spins or orbitals brings, so the crystal may be unstable against one.", "The values with spin–orbit coupling rest on a further run, with no atom moved and the spins started along c. All the others leave it out. With Pa to Cm we haven't tested the coupling's effect on the formation energy against measurement, and it can differ much between functionals and between programs.", "The hull is built from a list of measured and predicted phases of these elements, in the same method. Most of those were relaxed by a learned potential and then loosely by DFT, which in a few left the potential's cell as it was.", "In our tests the cohesive energies of Th to Cm missed by up to 1 eV per atom.", "The states at the Fermi level are averaged over about 0.1 eV.", "A label such as Pa1 counts that element's sites, in the structure's order.", "The formation energy is relative to tetragonal Pa, α-Np and N₂ molecules.", "Our list of phases has no other structure of this formula, so none was compared.", "Few compounds of Pa have been made, so a missing competing phase is likelier than usual.", "A partly filled 5f shell has several states in r²SCAN, and a calculation can end in one that is up to 0.1 eV per atom above the lowest, with another gap and another ranking of the magnetic orders. In our tests, r²SCAN's volumes for metals with moments on uranium, plutonium or americium ran from 6% too small to 15% too large.", "The moments on neptunium are the spins alone, without the orbital moment, which opposes the spin and is usually as large or larger. The real moments on neptunium, and their order, may be quite different, and in many such metals they vanish.", "Protactinium and neptunium have no stable isotopes, so this crystal is radioactive.", "DFT can miss strong correlation in the 5f bands of protactinium and neptunium, so the real states at the Fermi level may be quite different.", "r²SCAN can give a metal moments that are too large, or that the real one lacks, and can choose the wrong order."], "caution": "Some of these results are doubtful; see the notes after them.", "values": {"formation_energy_eV_per_atom": -1.765, "energy_above_hull_meV_per_atom": 0, "cohesive_energy_eV_per_atom": 7.18, "band_gap_eV": 0.0, "states_at_fermi_level_per_eV_per_atom": 0.61, "unenhanced_sommerfeld_coefficient_mJ_per_K2_per_mol_of_atoms": 1.43, "density_g_per_cm3": 13.55, "volume_Å3_per_atom": 15.07, "magnetic_order": "antiferromagnetic", "kind_of_order_is_decided_in_this_method": false, "net_moment_μB_per_formula_unit": 0.0, "formation_energy_with_spin_orbit_eV_per_atom": -1.782, "band_gap_with_spin_orbit_eV": 0.0, "states_at_fermi_level_with_spin_orbit_per_eV_per_atom": 0.61, "dimensions_of_bonding": 3, "is_polar": false, "nearest_neighbours_Å": {"Pa–N": 2.45, "Np–N": 2.5}, "neighbours": {"Pa1": "6 N (2 at 2.45 and 4 at 2.47 Å), 10 Pa (8 at 3.49 and 2 at 3.51 Å) and 2 Np at 3.49 Å [PaN₆ octahedron]", "Pa2": "6 N (2 at 2.45 and 4 at 2.47 Å), 10 Pa at 3.46 to 3.51 Å and 2 Np at 3.48 Å [PaN₆ octahedron]", "Pa3": "6 N (2 at 2.46 and 4 at 2.47 Å), 9 Pa (6 at 3.49 and 3 at 3.50 Å) and 3 Np (1 at 3.49 and 2 at 3.50 Å) [PaN₆ octahedron]", "Np": "6 N at 2.50 Å and 12 Pa (4 at 3.48, 4 at 3.49 and 4 at 3.50 Å) [NpN₆ octahedron]", "N1": "5 Pa (1 at 2.45, 2 at 2.46 and 2 at 2.47 Å) and 1 Np at 2.50 Å", "N2": "5 Pa (1 at 2.45 and 4 at 2.47 Å) and 1 Np at 2.50 Å"}, "lowest_mixture_of_other_formulas": [{"formula": "PaN", "space_group": "Fm-3m", "share_of_atoms": 0.8, "formation_energy_eV_per_atom": -1.785, "structure_is_from": "the Materials Project"}, {"formula": "PaNp5N6", "space_group": "C2/m", "share_of_atoms": 0.2, "formation_energy_eV_per_atom": -1.613, "structure_is_from": "Alexandria"}], "energy_above_that_mixture_meV_per_atom": -15}, "structure": {"cell": {"a": 6.051, "b": 10.482, "c": 6.05, "beta": 109.5}, "sites": [["Pa", "2a", 0, 0, 0], ["Pa", "4g", 0, 0.335, 0], ["Pa", "4h", 0, 0.1669, 0.5], ["Np", "2d", 0, 0.5, 0.5], ["N", "4i", 0.2458, 0, 0.751], ["N", "8j", 0.2464, 0.1688, 0.2465]], "relaxed_in": "r²SCAN", "before_relaxation": {"source": "a calculated one from the Alexandria database", "space_group": "C2/m", "cell": {"a": 6.059, "b": 10.492, "c": 6.053, "beta": 109.41}, "sites": [["Pa", "2a", 0, 0, 0], ["Pa", "4g", 0, 0.3345, 0], ["Pa", "4h", 0, 0.1669, 0.5], ["Np", "2d", 0, 0.5, 0.5], ["N", "4i", 0.2474, 0, 0.7505], ["N", "8j", 0.2477, 0.168, 0.2479]]}}, "notes_on_the_results": {"notes": ["Through their 6 N, Pa1 and Pa2 each share edges with 10 Pa and 2 Np, and corners with 4 Pa (Pa–N–Pa 178 to 179°) and 2 Np. Through its 6 N, Pa3 shares edges with 9 Pa and 3 Np, and corners with 6 Pa (Pa–N–Pa 178 to 179°). Through its 6 N, Np shares edges with 12 Pa, and corners with 6 Pa.", "The magnetic order is undecided, since the lowest states are too close to rank with confidence."]}, "run_times": {"relaxation_and_ground_state": ["The learned potential PET-OMat, first guess at the structure, which DFT may not use (12 atoms): 9 s on 4 vCPUs (AMD EPYC).", "r²SCAN single point (12 atoms, 60 k-points, spin-polarised): 27 s on 4 vCPUs (AMD EPYC).", "r²SCAN single point, 12 runs: from 18 s (12 atoms, 294 k-points, light settings) to 1.9 min (24 atoms, 256 k-points, spin-polarised) on 16 vCPUs (AMD EPYC), summing to 9.2 min.", "r²SCAN relaxation, 3 runs (spin-polarised): from 85 s (12 atoms, 240 k-points, 5 steps) to 6.4 min (24 atoms, 256 k-points, 6 steps) on 16 vCPUs (AMD EPYC), summing to 9.9 min.", "r²SCAN single point with band energies (24 atoms, 256 k-points, bands at 216 k-points, spin-polarised): 3.0 min on 16 vCPUs (AMD EPYC).", "r²SCAN single point with density of states (24 atoms, 60 k-points, 480-point k-mesh for the density of states, spin-polarised): 71 s on 16 vCPUs (AMD EPYC).", "r²SCAN+SOC single point with density of states (24 atoms, 60 k-points, 480-point k-mesh for the density of states): 18 min on 16 vCPUs (AMD EPYC).", "Together these used 11 vCPU-hours."]}}